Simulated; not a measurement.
{"formula": "Sc2TiRh5B2", "space_group": "P4/mbm", "property": "vacancy", "of": {"defect": "B vacancy", "charge": 0}, "method": {"name": "r²SCAN supercell, relaxed in a fixed cell", "program": "dft", "known_error": "In 25 pure metals the vacancy's energy was 0.3 eV from the measured one on average and up to 1.1 eV off; no alloy or metallic compound was checked, and of magnetic compounds only two oxides, whose O vacancies were 0.3 and 0.9 eV too high."}, "notes": ["It is in a supercell of 60 atoms that repeats every 9.3 Å.", "In the compound the chemical potential of B is at most its element's, and wherever it is lower, the vacancy costs less by as much."], "values": {"formation_energy_with_its_atom_put_in_its_element_eV": 0.91, "the_same_with_no_atom_moved_eV": 1.17, "element_as": "α-rhombohedral B (space group R-3m)", "change_of_net_moment_muB": 0.0}, "structure": {"cell": {"a": 9.279, "c": 3.109}, "sites": [["Sc", "4g", 0.1743, 0.6743, 0], ["Ti", "2a", 0, 0, 0], ["Rh", "2c", 0, 0.5, 0.5], ["Rh", "8j", 0.0712, 0.2175, 0.5], ["B", "4g", 0.3773, 0.8773, 0]], "relaxed_in": "r²SCAN", "starting_structure": "a calculated one from the Materials Cloud three-dimensional crystals database, as copied in the data set Massive Atomic Diversity"}, "ground_state": {"method": "r²SCAN", "program": "dft", "energy_above_hull_meV_per_atom": 0, "magnetic_order": "none"}, "notes_on_the_results": {"notes": ["Relaxing moves the nearest atoms: 6 Rh by 0.06 Å outwards.", "A learned potential (PET-OMat) gave DFT its first guess, and found no other low minimum by pushing the atoms around this vacancy."]}, "run_times": {"this_property": ["The learned potential PET-OMat, relaxations of a supercell with a vacancy (59 atoms, 1 defect position): 21 s on 16 vCPUs (Intel Xeon).", "r²SCAN relaxation in a fixed cell, 2 runs (3×3×3 k-mesh): 24 s (60 atoms, 4 steps) and 76 s (59 atoms, 5 steps) on 16 vCPUs.", "r²SCAN single point, 5 runs: from 11 s (20 atoms, 600 k-points) to 4.8 min (59 atoms, 200 k-points) on 16 vCPUs, summing to 7.8 min.", "r²SCAN single point (20 atoms, 81 k-points): 7 s on 4 vCPUs (AMD EPYC).", "Together these used 2.6 vCPU-hours.", "Its runs, timed or not, include those on the perfect crystal, but not any shared ones behind its element's energy."]}}